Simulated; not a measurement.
{"material": "amorphous Ta₂Ti₂O₉ on GaSb", "family": "amorphous insulators on silicon, germanium and other cubic channels", "design": {"channel": "GaSb", "host": "Ta", "guest": "Ti", "share": 0.5, "nitrogen": 0}, "what": "one cell of amorphous Ta₂Ti₂O₉", "formula": "Ta16Ti16O72", "method": "Quenched from the melt with the learned potential PET-MAD, which also gave the vibrations, and relaxed with its cell in r²SCAN (our DFT code). The gap with vibrations is from one snapshot, so its difference from the gap at rest is noisy. A gap is at Γ. It passes over one filled level for every 20 anions, and up to as many empty ones that are spread over fewer than ten atoms. The optical permittivity is from r²SCAN in VASP.", "check_against_measurements": {"summary": "This method failed its check, against internal photoemission from one group on 12 channels and photoemission from seven groups on silicon. Between channels, a change in the insulator's conduction edge over the channel's valence edge was 0.68 eV off (root mean square), where 0.5 was allowed and predicting no change gives 0.70. A change of insulator was 0.69 eV off for electrons, against 0.64, and 0.87 for holes, against 0.92. Without silica, both were about twice as far off as predicting no change. Against internal photoemission, the conduction edges of insulators other than silica lay 0.5 eV too low on silicon, on average, and 0.5 eV too high on germanium. Barriers for holes were 0.7 eV too high on average, and Al₂O₃'s and HfO₂'s on silicon 0.9 to 2.3 eV too high. Nine of the alloy channels weren't compared, SiGe among them. The channel's gap, which the barrier for electrons subtracts, is unchecked, as are the density, the permittivity and the bonds.", "properties": {}}, "caveats": ["By our own rule, a cell is partly crystallised if its cations' strongest Bragg peak is over half a perfect crystal's. Glassy ones have 0.15 to 0.4 of it, and some lie between.", "The hybrid's gaps of these glasses can miss those of real films by about 2 eV either way. Silica's is 9.9 eV against a measured 8.9 (Afanas'ev and Stesmans, 2000)."], "quench_ps": 13.8, "partly_crystallised": false, "density_g_cm3": 5.449, "optical_permittivity_zz": 4.327, "gap_ev": {"r2scan": 3.52, "hse06": 4.709, "dielectric_dependent_pbe0": 5.293, "dielectric_dependent_pbe0_with_vibrations": 4.952}, "cations": {"Ta": {"anions_around": 5.625, "median_bond_angstrom": 1.949}, "Ti": {"anions_around": 5.312, "median_bond_angstrom": 1.921}}, "largest_force_left_ev_angstrom": 0.043, "structure_from_learned_potential": {"lattice_angstrom": [[11.355, 0.0, 0.0], [0.0, 11.355, 0.0], [0.0, 0.0, 11.355]], "sites_fractional": [["O", 0.5979, 0.3862, 0.4205], ["O", 0.9527, 0.2098, 0.0264], ["Ti", 0.2092, 0.4697, 0.8569], ["O", 0.9905, 0.2519, 0.5396], ["Ta", 0.2821, 0.2393, 0.2438], ["O", 0.3922, 0.2524, 0.3953], ["O", 0.7855, 0.332, 0.657], ["O", 0.9438, 0.604, 0.4038], ["O", 0.5472, 0.563, 0.0077], ["O", 0.3018, 0.4077, 0.2269], ["O", 0.9163, 0.0023, 0.6263], ["O", 0.9856, 0.938, 0.1368], ["Ti", 0.4879, 0.2143, 0.0091], ["O", 0.0215, 0.8121, 0.3492], ["O", 0.6793, 0.5162, 0.7947], ["Ti", 0.7443, 0.0903, 0.3106], ["Ta", 0.9817, 0.2028, 0.371], ["O", 0.4689, 0.8191, 0.3397], ["Ti", 0.3295, 0.55, 0.287], ["O", 0.0461, 0.8427, 0.8075], ["Ti", 0.2119, 0.1607, 0.9435], ["O", 0.1708, 0.6053, 0.2881], ["Ta", 0.6582, 0.5416, 0.4324], ["Ta", 0.8434, 0.1837, 0.6298], ["O", 0.7658, 0.5348, 0.5585], ["Ti", 0.5768, 0.0694, 0.5748], ["O", 0.3519, 0.4705, 0.9106], ["O", 0.0962, 0.7588, 0.5572], ["O", 0.9404, 0.4474, 0.1172], ["O", 0.3776, 0.802, 0.9545], ["O", 0.4334, 0.1269, 0.6065], ["O", 0.6918, 0.7093, 0.381], ["O", 0.137, 0.3218, 0.9119], ["Ta", 0.8951, 0.0548, 0.0657], ["O", 0.8935, 0.129, 0.2392], ["O", 0.4722, 0.4281, 0.7009], ["Ti", 0.9038, 0.505, 0.2674], ["Ta", 0.3209, 0.9008, 0.3234], ["O", 0.36, 0.6565, 0.1564], ["O", 0.6764, 0.2189, 0.2407], ["O", 0.1447, 0.1011, 0.8078], ["Ta", 0.8265, 0.4909, 0.719], ["Ta", 0.0234, 0.6958, 0.8868], ["O", 0.6042, 0.1432, 0.4342], ["Ta", 0.5289, 0.4796, 0.8598], ["O", 0.777, 0.9115, 0.3302], ["O", 0.7392, 0.0168, 0.1031], ["Ta", 0.0177, 0.0072, 0.769], ["O", 0.9324, 0.7446, 0.0078], ["O", 0.8249, 0.144, 0.4478], ["O", 0.8597, 0.4031, 0.8748], ["O", 0.2353, 0.4439, 0.6962], ["Ti", 0.3178, 0.1411, 0.4966], ["Ti", 0.5149, 0.6453, 0.1409], ["O", 0.4013, 0.9337, 0.1541], ["O", 0.3479, 0.5051, 0.4507], ["O", 0.9107, 0.685, 0.211], ["O", 0.5954, 0.9156, 0.5284], ["O", 0.5386, 0.6087, 0.5331], ["Ti", 0.0989, 0.6522, 0.4218], ["O", 0.5151, 0.5628, 0.2805], ["O", 0.1992, 0.8622, 0.213], ["O", 0.3085, 0.6793, 0.6268], ["Ti", 0.6185, 0.8575, 0.3847], ["Ta", 0.568, 0.9523, 0.1181], ["O", 0.0376, 0.0399, 0.4124], ["O", 0.2011, 0.65, 0.8319], ["O", 0.0642, 0.5247, 0.9353], ["O", 0.9192, 0.0006, 0.9126], ["O", 0.3597, 0.202, 0.9176], ["Ti", 0.266, 0.869, 0.0577], ["O", 0.5975, 0.7923, 0.1133], ["Ta", 0.9778, 0.3727, 0.9773], ["Ta", 0.006, 0.9074, 0.5087], ["O", 0.9324, 0.1673, 0.7638], ["Ta", 0.4037, 0.5435, 0.5999], ["O", 0.6953, 0.1103, 0.669], ["Ta", 0.1134, 0.3766, 0.5935], ["O", 0.5418, 0.0638, 0.9953], ["O", 0.3166, 0.9635, 0.491], ["O", 0.7513, 0.5094, 0.2893], ["Ti", 0.8582, 0.761, 0.3582], ["O", 0.1205, 0.4944, 0.4874], ["O", 0.1422, 0.7578, 0.0301], ["Ti", 0.2478, 0.8378, 0.5804], ["O", 0.9933, 0.4314, 0.6892], ["O", 0.1283, 0.9561, 0.6243], ["O", 0.8703, 0.8087, 0.5124], ["O", 0.2557, 0.7733, 0.4172], ["O", 0.5907, 0.998, 0.2754], ["O", 0.4699, 0.6363, 0.7782], ["O", 0.5647, 0.3295, 0.9314], ["Ta", 0.3431, 0.7357, 0.8083], ["O", 0.2073, 0.202, 0.1056], ["O", 0.9331, 0.3585, 0.3336], ["Ti", 0.0293, 0.7851, 0.1518], ["O", 0.4526, 0.2343, 0.1713], ["O", 0.1405, 0.2464, 0.3347], ["O", 0.2182, 0.001, 0.9951], ["O", 0.2161, 0.2352, 0.5683], ["O", 0.329, 0.8741, 0.7218], ["O", 0.2997, 0.0755, 0.3157], ["Ti", 0.5513, 0.2614, 0.334], ["O", 0.9091, 0.6286, 0.7796]]}, "structure_after_r2scan": {"lattice_angstrom": [[11.592, -0.006, 0.087], [-0.006, 11.068, 0.013], [0.087, 0.013, 11.432]], "sites_fractional": [["O", 0.5956, 0.3952, 0.4317], ["O", 0.958, 0.2052, 0.0345], ["Ti", 0.21, 0.4631, 0.8517], ["O", 0.9911, 0.2498, 0.5387], ["Ta", 0.2819, 0.2422, 0.2434], ["O", 0.3922, 0.2606, 0.3929], ["O", 0.7919, 0.3336, 0.6606], ["O", 0.9398, 0.6006, 0.4039], ["O", 0.5308, 0.5704, 0.9895], ["O", 0.2875, 0.4151, 0.2255], ["O", 0.9187, 0.9996, 0.6304], ["O", 0.9909, 0.937, 0.1431], ["Ti", 0.4807, 0.2167, 0.0093], ["O", 0.0196, 0.8106, 0.3499], ["O", 0.6795, 0.513, 0.7967], ["Ti", 0.7414, 0.0965, 0.3164], ["Ta", 0.9821, 0.2003, 0.3709], ["O", 0.4688, 0.8166, 0.3443], ["Ti", 0.3238, 0.5602, 0.2818], ["O", 0.0501, 0.8417, 0.8105], ["Ti", 0.2173, 0.1512, 0.9457], ["O", 0.1561, 0.6146, 0.2751], ["Ta", 0.6757, 0.5442, 0.4509], ["Ta", 0.8456, 0.1811, 0.6313], ["O", 0.7753, 0.5434, 0.5744], ["Ti", 0.5785, 0.0754, 0.5768], ["O", 0.351, 0.4639, 0.8993], ["O", 0.0964, 0.7548, 0.5535], ["O", 0.9419, 0.4487, 0.1181], ["O", 0.382, 0.7914, 0.9508], ["O", 0.4354, 0.1311, 0.6066], ["O", 0.6949, 0.7093, 0.3847], ["O", 0.1388, 0.3162, 0.9164], ["Ta", 0.8957, 0.0486, 0.0703], ["O", 0.888, 0.128, 0.2435], ["O", 0.4722, 0.4244, 0.6898], ["Ti", 0.8993, 0.5055, 0.2686], ["Ta", 0.322, 0.8992, 0.3221], ["O", 0.3474, 0.6817, 0.1565], ["O", 0.6724, 0.2268, 0.2449], ["O", 0.1454, 0.099, 0.811], ["Ta", 0.8325, 0.4907, 0.7336], ["Ta", 0.0295, 0.6953, 0.8944], ["O", 0.6033, 0.1511, 0.4366], ["Ta", 0.5264, 0.4772, 0.8475], ["O", 0.7719, 0.9161, 0.3331], ["O", 0.7398, 0.0114, 0.1015], ["Ta", 0.0185, 0.0089, 0.7715], ["O", 0.9404, 0.7443, 0.0162], ["O", 0.8236, 0.1466, 0.4511], ["O", 0.8646, 0.399, 0.8805], ["O", 0.2329, 0.4375, 0.6924], ["Ti", 0.3241, 0.1425, 0.4963], ["Ti", 0.4982, 0.65, 0.1232], ["O", 0.4055, 0.9299, 0.1571], ["O", 0.3506, 0.5162, 0.4422], ["O", 0.9052, 0.6885, 0.2142], ["O", 0.5911, 0.9183, 0.5292], ["O", 0.543, 0.6153, 0.5277], ["Ti", 0.093, 0.6496, 0.4147], ["O", 0.491, 0.5502, 0.2474], ["O", 0.2004, 0.8681, 0.2147], ["O", 0.308, 0.6775, 0.6241], ["Ti", 0.6129, 0.8572, 0.3867], ["Ta", 0.5712, 0.9543, 0.1214], ["O", 0.0365, 0.0362, 0.4125], ["O", 0.2028, 0.649, 0.8306], ["O", 0.068, 0.521, 0.935], ["O", 0.9231, 0.9981, 0.9172], ["O", 0.3604, 0.1962, 0.9127], ["Ti", 0.2748, 0.8548, 0.063], ["O", 0.5971, 0.7897, 0.1144], ["Ta", 0.9822, 0.3699, 0.9816], ["Ta", 0.0061, 0.9037, 0.5119], ["O", 0.933, 0.1687, 0.7657], ["Ta", 0.4091, 0.5463, 0.5911], ["O", 0.6977, 0.1102, 0.6688], ["Ta", 0.1124, 0.3748, 0.5911], ["O", 0.5422, 0.0666, 0.9993], ["O", 0.3165, 0.9616, 0.4912], ["O", 0.7498, 0.5049, 0.3007], ["Ti", 0.8557, 0.7683, 0.3555], ["O", 0.1238, 0.4904, 0.4802], ["O", 0.1459, 0.751, 0.0347], ["Ti", 0.2447, 0.8371, 0.5794], ["O", 0.9959, 0.4353, 0.6866], ["O", 0.1262, 0.956, 0.6249], ["O", 0.8701, 0.8094, 0.5115], ["O", 0.2564, 0.7678, 0.4143], ["O", 0.5899, 0.0002, 0.2782], ["O", 0.4698, 0.6363, 0.7629], ["O", 0.5602, 0.3288, 0.9266], ["Ta", 0.3428, 0.7339, 0.8037], ["O", 0.2162, 0.1963, 0.1059], ["O", 0.9345, 0.3593, 0.334], ["Ti", 0.0363, 0.7802, 0.1586], ["O", 0.4497, 0.2426, 0.1698], ["O", 0.1366, 0.2427, 0.3271], ["O", 0.2307, 0.9891, 0.9933], ["O", 0.2148, 0.2304, 0.562], ["O", 0.321, 0.876, 0.7213], ["O", 0.3059, 0.0776, 0.3187], ["Ti", 0.5498, 0.274, 0.3369], ["O", 0.9121, 0.6304, 0.7922]]}, "run_times": ["r²SCAN and HSE06 on the channel's crystal in our DFT code (8 atoms): 64 s on 16 vCPUs (AMD EPYC).", "melt, quench and vibrations of the glass with PET-MAD, 6 runs (104 atoms): 1,567 to 2,513 s each on 4 vCPUs (AMD EPYC).", "r²SCAN relaxation of the glass in our DFT code, 6 runs (104 atoms): 155 to 322 s each on 16 vCPUs (AMD EPYC, Intel Xeon).", "levels of the glass in our DFT code, once with HSE06 and twice with dielectric-dependent PBE0, 6 runs (104 atoms): 269 to 443 s each on 16 vCPUs (AMD EPYC, Intel Xeon).", "melt and quench of the insulator on the channel with PET-MAD, 10 runs (256 atoms): 718 to 1,366 s each on 16 vCPUs (AMD EPYC, Intel Xeon).", "r²SCAN relaxation of the stack in our DFT code, 10 runs (256 atoms): 258 to 1,908 s each on 16 vCPUs (AMD EPYC, Intel Xeon)."]}